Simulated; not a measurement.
{"formula": "Mg4Pd2Ga5", "space_group": "P2/m", "property": "orbital make-up of the electronic states", "method": {"name": "r²SCAN, with Löwdin's projections of the states", "program": "our DFT code", "known_error": "In our tests on 61 crystals, our DFT code and VASP agreed within 0.05 eV on a centre and 1 point on a share nine times in ten, but another choice of orbitals often changes a share by 10 to 60% of itself, and typically moves a centre by 0.1 eV, or by 0.3 for an early metal's d and 0.7 for a metal's p."}, "notes": ["Our DFT code projects the states on free atoms' orbitals, made orthogonal by Löwdin's method, and our own script averages over energy, so counts and shares are approximate.", "A shell's centre is the mean energy of the middle 80% of its filled states, over all its element's atoms, and its marks are the means around their 10% and 90% points. Its count includes its share of the bonds, so a formally empty shell has one too.", "Energies are from the Fermi level, and states are counted down to −12 eV, or −17 for Ga 4s and Ga 4p. A shell may have gaps between its marks, so its centre is a mean and needn't be a level. Weight in a distant band can pull a mark far out, and the centre too.", "Densities of states are of both spins, and are converged to about 5%, except beside narrow peaks and in dips. Those at the Fermi level are averaged over about 0.1 eV, so beside a steep edge they take in its tail.", "The rest of the states lies in shells that aren't named, such as most elements' outer s, or in no orbital, as between the atoms. Most metals' empty p shells aren't projected on, so their neighbours' counts and shares take in part of that weight."], "values": {"filled_shells": {"Pd 4d": {"electrons_per_atom": 9.5, "centre_eV": -3.44, "lower_mark_eV": -4.7, "upper_mark_eV": -2.0}, "Ga 4s": {"electrons_per_atom": 1.3, "centre_eV": -6.14, "lower_mark_eV": -9.5, "upper_mark_eV": -1.6}, "Ga 4p": {"electrons_per_atom": 2.5, "centre_eV": -3.38, "lower_mark_eV": -7.7, "upper_mark_eV": -0.6}}, "states_at_the_fermi_level_per_eV_per_atom": 0.32, "mean_states_per_eV_per_atom_in_ranges_from_the_fermi_level": {"−1.5 to 0 eV": 0.35, "−0.3 to 0 eV": 0.32, "0 to 0.3 eV": 0.34, "0 to 1.5 eV": 0.31}, "shares_at_the_fermi_level_percent": {"Ga 4p": 58, "Ga 4s": 12, "Pd 4d": 9, "the rest": 21}, "states_at_the_fermi_level_per_eV_per_atom_of_its_element": {"Pd 4d": 0.15, "Ga 4s": 0.088, "Ga 4p": 0.41}}, "structure": {"cell": {"a": 6.838, "b": 3.08, "c": 9.159, "beta": 94.27}, "sites": [["Mg", "2m", 0.2512, 0, 0.5501], ["Mg", "2m", 0.331, 0, 0.1142], ["Pd", "2n", 0.4288, 0.5, 0.3495], ["Ga", "1b", 0, 0.5, 0], ["Ga", "2n", 0.0556, 0.5, 0.3028], ["Ga", "2n", 0.306, 0.5, 0.8334]], "relaxed_in": "r²SCAN", "starting_structure": "a calculated one from the Alexandria database"}, "ground_state": {"method": "r²SCAN", "program": "our DFT code", "energy_above_hull_meV_per_atom": 72, "magnetic_order": "none"}, "notes_on_the_results": {"notes": ["Within 1.5 eV of the Fermi level the density of states, per eV and atom and averaged over about 0.1 eV, is highest (0.38) at −0.85 eV. Within 1.5 eV of the Fermi level it is lowest (0.28) at +0.80 eV."]}, "run_times": {"this_property": ["Our DFT code, r²SCAN single point with density of states (11 atoms, 240 k-points, 1,680-point k-mesh for the density of states): 37 s on 16 vCPUs (AMD EPYC)."]}}